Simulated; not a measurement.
{"material": "amorphous Hf₈₅Sc₁₅ oxynitride with 50% N", "nominal_atomic_percent": {"Hf": 33.46, "N": 30.31, "O": 30.31, "Sc": 5.91}, "how_its_cells_were_made": "The learned potential PET-MAD-S 1.6 cooled 6 melts of about 100 atoms (starting temperature 4200 to 4500 K) at 98 to 890 K/ps, with its pressure corrected to DFT's, to 45% of their starting temperature, and then to 300 K in a few ps. VASP, in r²SCAN+rVV10 without spin, then relaxed each glass's atoms and volume at 0 K. Springs kept the hot anions from pairing. So fast a quench leaves more disorder than a real glass has, and the composition may really crystallise or unmix.", "cell": "Number 5 of 6. One cell's values scatter about the glass's.", "atoms_in_the_cell": {"Hf": 33, "N": 30, "O": 30, "Sc": 6}, "structure": {"method": "A learned potential's quench, last relaxed in r²SCAN+rVV10 by our DFT code.", "cubic_cell_side_angstrom": 10.804, "positions_angstrom": {"Hf": [[1.52, 4.66, 8.15], [9.67, 5.25, 2.82], [6.39, 5.35, 9.05], [5.96, 2.95, 3.67], [3.25, 4.91, 3.24], [4.98, 10.65, 7.06], [7.03, 10.22, 4.48], [9.29, 4.84, 10.35], [3.6, 2.48, 0.93], [0.68, 1.84, 10.11], [4.36, 7.49, 0.99], [6.37, 4.49, 1.09], [8.1, 4.22, 6.63], [1.66, 8.4, 7.02], [6.86, 2.14, 9.08], [9.26, 9.8, 9.25], [9.6, 8.2, 4.31], [7.66, 7.91, 1.42], [0.41, 3.33, 5.42], [3.34, 1.35, 4.87], [4.9, 10.6, 2.34], [3.6, 2.17, 8.67], [9.92, 6.69, 7.73], [8.76, 0.92, 6.47], [8.8, 2.1, 3.3], [1.07, 1.92, 2.76], [7.1, 7.98, 6.82], [6.52, 6.25, 4.15], [4.1, 8.5, 4.86], [4.85, 4.63, 6.37], [1.62, 7.98, 2.83], [4.19, 7.59, 8.44], [2.48, 10.27, 10.74]], "N": [[10.29, 5.85, 1.05], [1.69, 1.21, 0.92], [4.29, 0.48, 0.53], [6.22, 3.75, 7.76], [4.65, 10.49, 4.66], [5.22, 0.93, 8.79], [5.65, 6.39, 7.44], [2.34, 6.62, 7.62], [0.19, 5.68, 9.37], [10.63, 4.99, 6.64], [2.0, 4.42, 4.82], [0.1, 6.63, 3.65], [6.58, 1.06, 3.09], [1.17, 8.93, 0.96], [1.27, 1.41, 4.88], [5.98, 9.06, 1.19], [2.26, 3.42, 10.01], [7.65, 3.86, 2.55], [6.86, 0.31, 6.37], [3.8, 8.68, 10.17], [2.14, 7.97, 4.9], [2.68, 6.32, 1.81], [4.78, 3.78, 2.25], [9.16, 8.62, 0.21], [6.19, 8.16, 4.88], [2.06, 0.59, 9.06], [3.4, 1.2, 6.86], [10.47, 3.4, 3.4], [6.66, 4.41, 5.14], [3.63, 8.98, 6.92]], "O": [[8.39, 5.36, 8.46], [9.0, 2.79, 5.43], [8.45, 9.13, 5.71], [8.85, 0.5, 4.51], [4.47, 6.0, 4.6], [0.82, 2.7, 7.55], [10.2, 10.78, 7.53], [7.55, 6.04, 0.14], [5.12, 3.14, 10.42], [7.63, 0.17, 9.56], [10.66, 7.78, 6.16], [8.36, 9.24, 2.87], [5.9, 6.4, 2.12], [8.5, 2.42, 7.87], [8.46, 8.1, 8.29], [10.31, 0.21, 10.42], [4.92, 6.2, 10.21], [3.44, 3.96, 7.64], [3.68, 8.81, 2.67], [7.55, 3.61, 10.35], [0.12, 9.34, 3.4], [2.09, 3.61, 2.04], [10.07, 1.11, 2.2], [4.4, 3.08, 4.97], [8.29, 6.77, 3.21], [0.24, 8.38, 8.71], [8.21, 6.38, 6.09], [3.42, 1.41, 2.83], [5.85, 8.99, 8.26], [10.4, 3.33, 0.15]], "Sc": [[5.69, 10.09, 10.09], [0.15, 7.57, 10.64], [1.3, 0.86, 7.11], [10.17, 9.99, 1.54], [1.13, 6.19, 5.34], [1.33, 4.78, 0.56]]}}, "density": {"method": "The volume that VASP's r²SCAN+rVV10 gave after the learned potential's quench.", "known_error": "It was 4% from the measured density (root mean square) in 45 oxide glasses and dense films.", "g_per_cm3": 9.3}, "thermal_conductivity": {"method": "Calculated by the harmonic theory of Allen and Feldman, in r²SCAN+rVV10 without spin, by our plane-wave PAW DFT code. That relaxed the cell's atoms again at its volume, to 0.003 eV/Å, and found its force constants by perturbation theory, at 500 eV and Γ. They were interpolated to 4×4×4 wavevectors, with the long-ranged forces of the Born charges. A mode's diffusivity sums its couplings to the others by the heat flux, and we gave that sum's delta function a Gaussian's standard deviation of 1.2 meV, which is four spacings of the lower half of the modes. The modes have Bose–Einstein statistics, and the structure is frozen at every temperature. Anharmonicity, the long free paths of sound waves, any electrons' heat and a film's interfaces are left out.", "known_error": "It usually reads low, and it failed its check on films. For about 55 bulk oxide glasses at room temperature, it gave a median 0.8 of the measured value, and 0.65 to 1.1 for eight in ten. About a quarter of those were measured as diffusivities, which we multiplied by our own heat capacities. For 19 oxide and nitride films the median was 0.8 too, but that range was 0.5 to 1.6, and it predicted the changes between one laboratory's films no better than assuming none. In–Zn and In–Ga–Zn oxides read 0.45 to 0.75, and no oxide of Hf or Zr could be checked. Other temperatures are nearly unchecked, and the cold values can be much lower still, as Si₃N₄'s was at 100 K.", "at_300_k_w_per_m_k": 0.782, "along_x_y_and_z_at_300_k_w_per_m_k": [0.815, 0.738, 0.794], "by_temperature_w_per_m_k": {"100 K": 0.387, "150 K": 0.529, "200 K": 0.64, "250 K": 0.722, "300 K": 0.782, "400 K": 0.858, "500 K": 0.901, "600 K": 0.926}}, "dielectric_response": {"method": "Perturbation theory in r²SCAN+rVV10 by our DFT code, on a shifted 2×2×2 mesh, with the ions' part from the harmonic modes at Γ. One soft mode can dominate that part in a cell.", "known_error": "These weren't themselves checked against measurements. In 356 oxide cells both constants were a median 2% above those of a method in VASP, whose static constant erred by about 25% against measured oxides. That one was 1.6 to 1.8 times too high for five of nine films with much La or Zr, and only 0.4 to 0.6 of the four highest measured constants, those of Nb₂O₅, SrTa₂O₆, LaLuO₃ and a bismuth borate.", "electronic_dielectric_constant": 6.09, "static_dielectric_constant": 25.2, "mean_born_charges_e": {"Hf": 4.86, "N": -3.32, "O": -2.73, "Sc": 3.58}}, "notes_on_the_results": {"remarks": ["4 of the 6 melts showed Bragg peaks at first, and ended amorphous only when cooled again, faster."]}, "run_times": ["r²SCAN+rVV10 relaxation, perturbation theory with a field and Allen–Feldman sums in our DFT code (99 atoms): 917 s on 16 vCPUs (AMD EPYC)."]}